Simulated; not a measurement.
{"formula": "K3La3USe8", "space_group": "R-3m", "property": "relaxed structure and formation energy", "method": {"name": "r²SCAN+rVV10", "program": "dft", "known_error": "On compounds of Pa to Cm in our tests, with or without rVV10, it missed over 50 measured formation enthalpies by 0.07 to 0.08 eV per atom and 147 volumes by 2.2% on average. Its competing phases and elements may have used any of our builds. Put on one zero, their energies agreed within 0.13 meV per atom in nine of ten, but about one magnetic run in fifty ended in another state."}, "notes": ["A learned potential took the relaxation's first steps, and DFT finished it. No distortion of lower symmetry was looked for, except any that an order of spins or orbitals brings, so the crystal may be unstable against one.", "The values with spin–orbit coupling rest on a further run, with no atom moved and the spins started along c. All the others leave it out. With Pa to Cm we haven't tested the coupling's effect on the formation energy against measurement, and it can differ much between functionals and between programs.", "The hull is built from a list of measured and predicted phases of these elements, in the same method. Most of those were relaxed by a learned potential and then loosely by DFT, which in a few left the potential's cell as it was.", "In our tests the cohesive energies of Th to Cm missed by up to 1 eV per atom.", "A label such as Se1 counts that element's sites, in the structure's order.", "The formation energy is relative to bcc K, double hcp La, α-U and trigonal Se.", "Our list of phases has no other structure of this formula, so none was compared.", "A partly filled 5f shell has several states in r²SCAN, and a calculation can end in one that is up to 0.1 eV per atom above the lowest, with another gap and another ranking of the magnetic orders.", "The moments on uranium are the spins alone, without the orbital moment, which opposes the spin and is usually as large or larger. The real moments on uranium, and their order, may be quite different, or they may vanish.", "Uranium has no stable isotope, so this crystal is radioactive.", "Its gap is called direct or indirect in the zone of the magnetic cell, which is twice as large as the crystal's primitive cell and folds its bands. r²SCAN puts the filled 5f levels of uranium too high and the empty ones too low, so the real gap may be much wider than r²SCAN's.", "With spin–orbit coupling a gap in r²SCAN+rVV10 is usually too narrow, so it needn't be nearer the real one than the gap without.", "r²SCAN+rVV10 can choose the wrong magnetic order, or give one to a crystal that really has none."], "caution": "Some of these results are doubtful; see the notes after them.", "values": {"formation_energy_eV_per_atom": -1.966, "energy_above_hull_meV_per_atom": 32, "cohesive_energy_eV_per_atom": 4.84, "band_gap_eV": 0.94, "gap_is_direct": false, "least_direct_gap_eV": 1.0, "density_g_per_cm3": 4.65, "volume_Å3_per_atom": 33.42, "magnetic_order": "antiferromagnetic", "kind_of_order_is_decided_in_this_method": false, "net_moment_μB_per_formula_unit": 0.0, "formation_energy_with_spin_orbit_eV_per_atom": -1.968, "band_gap_with_spin_orbit_eV": 0.84, "dimensions_of_bonding": 3, "is_polar": false, "nearest_neighbours_Å": {"U–Se": 2.86, "La–Se": 3.01, "K–Se": 3.32}, "neighbours": {"K": "6 Se (2 at 3.32 and 4 at 3.33 Å) [KSe₆ octahedron, angles 78 to 102°]", "La": "6 Se (2 at 3.01 and 4 at 3.02 Å) [LaSe₆ octahedron, angles 81 to 99°]", "U": "6 Se at 2.86 Å [USe₆ octahedron, angles 87 to 93°]", "Se1": "3 La at 3.01 Å and 3 K at 3.32 Å", "Se2": "1 U at 2.86 Å, 2 La at 3.02 Å and 2 K at 3.33 Å"}, "lowest_mixture_of_other_formulas": [{"formula": "KLaSe2", "space_group": "R-3m", "share_of_atoms": 0.533, "formation_energy_eV_per_atom": -2.097, "structure_is_by_analogy": true}, {"formula": "La2USe5", "space_group": "Pnma", "share_of_atoms": 0.267, "formation_energy_eV_per_atom": -2.096, "structure_is_from": "the Materials Project"}, {"formula": "K2USe3", "space_group": "C2/m", "share_of_atoms": 0.2, "formation_energy_eV_per_atom": -1.606, "structure_is_by_analogy": true}], "energy_above_that_mixture_meV_per_atom": 32}, "structure": {"cell": {"a": 8.739, "c": 22.743}, "sites": [["K", "9d", 0.5, 0, 0.5], ["La", "9e", 0.5, 0, 0], ["U", "3a", 0, 0, 0], ["Se", "6c", 0, 0, 0.2614], ["Se", "18h", 0.1588, 0.8412, 0.0685]], "relaxed_in": "r²SCAN+rVV10", "before_relaxation": {"source": "a calculated one from the Alexandria database", "space_group": "R-3m", "cell": {"a": 8.784, "c": 23.263}, "sites": [["K", "9d", 0.5, 0, 0.5], ["La", "9e", 0.5, 0, 0], ["U", "3a", 0, 0, 0], ["Se", "6c", 0, 0, 0.2628], ["Se", "18h", 0.1583, 0.8417, 0.0668]]}}, "notes_on_the_results": {"notes": ["Its opposed spins lie so far apart that its lead over parallel ones probably comes from another filling of the orbitals, and not from their coupling, so the kind of order isn't decided.", "Through its 6 Se, La shares edges with 4 La and 2 U. Through its 6 Se, U shares edges with 6 La. That count leaves out K.", "Its band edges weren't searched for again with spin–orbit coupling, so its gap with that may be too wide."]}, "run_times": {"relaxation_and_ground_state": ["The learned potential PET-OMat, first guess at the structure, which DFT may not use (15 atoms): 7 s on 4 vCPUs (AMD EPYC).", "r²SCAN+rVV10 single point (15 atoms, 25 k-points, spin-polarised): 1.7 min on 4 vCPUs (Intel Xeon).", "r²SCAN+rVV10 single point, 7 runs (spin-polarised): from 17 s to 5.3 min (both of those: 15 atoms, 50 k-points, light settings) on 16 vCPUs, summing to 14 min.", "r²SCAN+rVV10 relaxation, 3 runs (spin-polarised): from 4.9 min (15 atoms, 108 k-points, 6 steps) to 9.1 min (30 atoms, 24 k-points, 4 steps) on 16 vCPUs (Intel Xeon), summing to 23 min.", "r²SCAN+rVV10 relaxation (30 atoms, 24 k-points, spin-polarised, 5 steps): 58 min on 32 vCPUs (Intel Xeon).", "r²SCAN+rVV10 single point (15 atoms, 98 k-points, light settings): 27 s on 4 vCPUs (Intel Xeon).", "r²SCAN+rVV10 single point, 13 runs (spin-polarised): from 10 s (15 atoms, 48 k-points, light settings) to 2.0 min (30 atoms, 48 k-points) on 16 vCPUs, summing to 11 min.", "r²SCAN+rVV10 relaxation, with its SCF unconverged (30 atoms, 24 k-points, spin-polarised): 13 min on 16 vCPUs (Intel Xeon).", "r²SCAN+rVV10 single point with band energies, 3 runs (30 atoms, spin-polarised): from 96 s (18 k-points, bands at 12 k-points) to 4.7 min (48 k-points, bands at 67 k-points) on 16 vCPUs (Intel Xeon), summing to 10 min.", "r²SCAN+rVV10+SOC single point with band energies (30 atoms, 18 k-points, bands at 12 k-points): 4.9 min on 16 vCPUs (Intel Xeon).", "Together these used 51 vCPU-hours."]}}